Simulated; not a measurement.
{"material": "AuSb₂ on 3C-SiC(001)", "family": "contacts to silicon carbide", "design": {"semiconductor": "3C-SiC", "face": "(001)", "contact": "AuSb2"}, "name": "AuSb₂ on 3C-SiC(001)", "semiconductor": "3C-SiC", "semiconductor_face": "(001)", "contact": "AuSb2", "contact_structure": "relaxed from COD 9016730", "contact_space_group": "Pa-3", "spin": "none, so any magnetic order is left out", "terminating_element": null, "segregated_element": null, "method": "Periodic cells of alternating semiconductor and contact, each with two interfaces and its own orientation of the contact, which takes the strain. The learned potential PET-MAD chose each cell's endings and arrangement. Our DFT code then relaxed all but the semiconductor's middle in r²SCAN (PAW, 480 eV). A barrier joins r²SCAN's Fermi level to the bulk's HSE06 band edges through the electrostatic potential in that middle, with spin–orbit coupling in the valence edge. It and the interface energy are means of the cell's two interfaces. The interface energy is against the bulk semiconductor and the strained contact, whose strain energy is the learned potential's, at the chemical potentials given, which are in the middle of any range that is left free, and against the pure element for any added atoms. That with no reservoir has each cell at the potentials that favour it least, of those that the two crystals allow. A relaxation has settled once its forces are under 0.12 eV/Å and the next step promises under 0.03 eV, or once they are under 0.35 eV/Å and two steps have gained under 0.03 eV.", "check_against_measurements": {"summary": "This method failed its comparison with measurements on such contacts. Against 8 published barriers of cleanly laid or reacted contacts on bare 6H-SiC, it was 0.39 eV off (root mean square), and 0.18 eV too high on average. Seven more, on oxygen-covered 3C-SiC, were 0.71 eV too low. Over all 15, the difference between two contacts was 0.51 eV off, which is worse than the 0.41 eV of predicting none, and had the right sign in only 12 of 23 pairs that differ by 0.2 eV or more. Most compounds, and interface energies, are unchecked. The calculated gaps are 0.11 to 0.14 eV under the measured ones in Hara's thesis (Kyoto University). So these values are this method's, and aren't known to be a real contact's.", "properties": {}}, "notes": ["with one cell, the barrier is that of the arrangement found, and another search could give a different one", "every interface is clean and at 0 K; the search lets the outer 3 to 4 Å of each crystal mix, which for a reactive metal can take up most or all of the contact, as that may be only 11 Å thick", "the search is short and can miss the lowest arrangement, and the barriers have no image lowering or band bending", "the k-mesh is shifted to leave out the zone's centre, so states at a band's very edge aren't sampled; a negative barrier means that the Fermi level lies in the band, and its size is rough", "VASP supplied the band edges' small steps from the k-mesh to the true extrema, and the spin–orbit shift"], "caution": "Some of these results are doubtful; see the notes after them.", "electron_barrier_eV": 0.12, "hole_barrier_eV": 2.1, "hse06_band_gap_eV": 2.22, "interface_energy_J_per_m2": 1.34, "interface_energy_with_no_reservoir_J_per_m2": 1.67, "values_are": "means over the cells", "cells_without_a_result": 0, "barrier_standard_error_eV": 0.27, "barrier_standard_error_is": "from the 0.27 eV by which such a contact's cells usually scatter", "chemical_potentials_against_the_elements_eV": {"Si": -0.36, "C": -0.36, "Au": -0.09, "Sb": -0.04}, "cells": [{"contact_face": "(100)", "contact_strains_percent": [2.2, 2.2], "area_angstrom2": 47.4, "formula": "C55Au12Sb20Si60", "electron_barrier_eV": 0.12, "hole_barrier_eV": 2.1, "interface_energy_J_per_m2": 1.34, "rough_electron_barriers_at_the_semiconductors_upper_and_lower_faces_from_the_field_in_its_middle_eV": [0.0, 0.24], "k_mesh": [4, 4, 1], "largest_force_eV_per_angstrom": 0.094, "relaxation_settled": true, "thickest_mixed_layer_angstrom": 0.0, "contact_atoms": 32, "contact_atoms_over_3.6_angstrom_from_the_semiconductors": 24, "structure_from_the_learned_potential": {"lattice_angstrom": [[3.079, 6.157, 0.0], [-6.157, 3.079, 0.0], [2.647, -3.246, 44.264]], "species": ["Sb", "Sb", "Sb", "Sb", "Au", "Au", "Si", "Si", "Si", "Si", "Si", "C", "C", "C", "C", "C", "Si", "Si", "Si", "Si", "Si", "C", "C", "C", "C", "C", "Si", "Si", "Si", "Si", "Si", "C", "C", "C", "C", "C", "Si", "Si", "Si", "Si", "Si", "C", "C", "C", "C", "C", "Si", "Si", "Si", "Si", "Si", "C", "C", "C", "C", "C", "Si", "Si", "Si", "Si", "Si", "C", "C", "C", "C", "C", "Si", "Si", "Si", "Si", "Si", "C", "C", "C", "C", "C", "Si", "Si", "Si", "Si", "Si", "C", "C", "C", "C", "C", "Si", "Si", "Si", "Si", "Si", "C", "C", "C", "C", "C", "Si", "Si", "Si", "Si", "Si", "C", "C", "C", "C", "C", "Si", "Si", "Si", "Si", "Si", "C", "C", "C", "C", "C", "Si", "Si", "Si", "Si", "Si", "Au", "Au", "Sb", "Sb", "Sb", "Sb", "Au", "Au", "Sb", "Sb", "Sb", "Sb", "Au", "Au", "Sb", "Sb", "Sb", "Sb", "Au", "Au", "Sb", "Sb", "Sb", "Sb", "Au", "Au"], "cartesian_positions_angstrom": [[-4.339, 6.293, -17.074], [-0.621, 6.147, -16.983], [-1.367, 3.369, -14.603], [-4.881, 2.9, -14.502], [-4.554, 6.033, -14.425], [-1.438, 6.189, -14.314], [-3.084, 3.084, -12.562], [-3.11, 6.164, -12.512], [0.251, 6.171, -12.524], [2.712, 6.148, -12.509], [0.132, 3.091, -12.472], [-3.074, 4.611, -11.461], [-3.065, 1.562, -11.458], [-0.02, 1.537, -11.451], [-3.107, 7.696, -11.434], [0.021, 4.633, -11.428], [-1.544, 7.711, -10.376], [-4.623, 4.605, -10.362], [-1.53, 4.625, -10.36], [-1.545, 1.568, -10.335], [1.539, 4.612, -10.312], [-1.54, 6.169, -9.282], [-4.618, 3.079, -9.272], [-4.623, 6.142, -9.258], [1.539, 6.171, -9.258], [-1.539, 3.099, -9.258], [-3.076, 6.157, -8.173], [-0.004, 6.165, -8.17], [-6.156, 3.082, -8.167], [-3.081, 3.086, -8.168], [-0.001, 3.08, -8.161], [-3.078, 7.696, -7.086], [-3.08, 1.545, -7.084], [0.0, 4.624, -7.083], [-3.079, 4.622, -7.081], [-0.001, 1.541, -7.079], [1.54, 4.62, -5.99], [-1.54, 7.698, -5.989], [-1.541, 1.54, -5.988], [-1.539, 4.62, -5.989], [-4.618, 4.62, -5.987], [-4.618, 3.08, -4.902], [1.539, 3.081, -4.902], [1.539, 6.158, -4.902], [-1.54, 3.08, -4.902], [-1.54, 6.159, -4.902], [0.0, 6.157, -3.81], [-3.079, 3.079, -3.81], [-3.079, 6.157, -3.81], [0.0, 0.0, -3.81], [0.0, 3.079, -3.81], [-3.079, 1.539, -2.721], [-3.079, 4.618, -2.721], [-3.079, 7.696, -2.721], [0.0, 1.539, -2.721], [0.0, 4.618, -2.721], [1.539, 4.618, -1.633], [-1.539, 1.539, -1.633], [-1.539, 4.618, -1.633], [-1.539, 7.696, -1.633], [-4.618, 4.618, -1.633], [1.539, 6.157, -0.544], [-1.539, 3.079, -0.544], [-1.539, 6.157, -0.544], [-4.618, 3.079, -0.544], [1.539, 3.079, -0.544], [-3.079, 6.157, 0.544], [0.0, 0.0, 0.544], [0.0, 3.079, 0.544], [0.0, 6.157, 0.544], [-3.079, 3.079, 0.544], [-3.079, 7.696, 1.633], [0.0, 1.539, 1.633], [0.0, 4.618, 1.633], [-3.079, 1.539, 1.633], [-3.079, 4.618, 1.633], [-1.539, 4.618, 2.721], [-1.539, 7.696, 2.721], [-4.618, 4.618, 2.721], [1.539, 4.618, 2.721], [-1.539, 1.539, 2.721], [-1.539, 6.157, 3.81], [-4.618, 3.079, 3.81], [1.539, 3.079, 3.81], [1.539, 6.157, 3.81], [-1.539, 3.079, 3.81], [0.0, 3.076, 4.897], [0.001, 6.155, 4.898], [-3.078, 3.077, 4.897], [-3.078, 6.154, 4.896], [-0.0, -0.001, 4.898], [-3.079, 7.694, 5.99], [-3.077, 4.615, 5.99], [-3.076, 1.537, 5.991], [0.003, 1.538, 5.992], [-0.0, 4.615, 5.992], [-1.538, 7.692, 7.072], [-4.614, 4.615, 7.076], [-1.536, 1.54, 7.077], [1.539, 4.61, 7.076], [-1.54, 4.611, 7.077], [1.54, 6.153, 8.166], [-4.596, 3.075, 8.169], [-1.559, 6.152, 8.168], [1.534, 3.071, 8.181], [-1.531, 3.077, 8.184], [-6.137, 3.071, 9.231], [-0.016, 6.153, 9.231], [-3.061, 3.072, 9.272], [-3.095, 6.152, 9.27], [0.003, 3.073, 9.282], [-3.086, 7.698, 10.343], [0.006, 7.683, 10.345], [-0.008, 4.629, 10.349], [0.013, 1.517, 10.349], [-3.08, 4.611, 10.388], [-1.54, 7.672, 11.392], [1.532, 4.946, 11.403], [-1.529, 1.205, 11.4], [-1.526, 4.696, 11.444], [-4.629, 4.536, 11.454], [-1.347, 6.232, 13.31], [-4.825, 2.979, 13.291], [-1.476, 2.91, 13.398], [1.503, 3.259, 13.405], [-0.321, 6.161, 15.8], [-5.668, 2.93, 15.842], [-3.044, 2.618, 16.714], [1.58, 4.211, 16.599], [-0.334, 2.283, 17.202], [-2.669, 5.338, 17.244], [-4.397, 2.333, 19.2], [1.02, 5.44, 19.132], [-0.129, 1.234, 19.824], [-1.686, 5.784, 19.865], [-2.054, 3.104, 20.69], [-4.359, 6.217, 20.675], [-5.886, 3.108, 22.351], [-0.538, 6.174, 22.41], [-3.232, 2.694, 23.221], [1.419, 4.31, 23.209], [-0.509, 2.37, 23.838], [-2.859, 5.405, 23.928], [-4.16, 2.236, 25.858], [1.238, 5.324, 25.866], [0.114, 1.122, 26.294], [-1.469, 5.688, 26.402]]}, "structure_relaxed_in_r2scan": {"lattice_angstrom": [[3.079, 6.157, 0.0], [-6.157, 3.079, 0.0], [2.532, -3.162, 44.439]], "species": ["Sb", "Sb", "Sb", "Sb", "Au", "Au", "Si", "Si", "Si", "Si", "Si", "C", "C", "C", "C", "C", "Si", "Si", "Si", "Si", "Si", "C", "C", "C", "C", "C", "Si", "Si", "Si", "Si", "Si", "C", "C", "C", "C", "C", "Si", "Si", "Si", "Si", "Si", "C", "C", "C", "C", "C", "Si", "Si", "Si", "Si", "Si", "C", "C", "C", "C", "C", "Si", "Si", "Si", "Si", "Si", "C", "C", "C", "C", "C", "Si", "Si", "Si", "Si", "Si", "C", "C", "C", "C", "C", "Si", "Si", "Si", "Si", "Si", "C", "C", "C", "C", "C", "Si", "Si", "Si", "Si", "Si", "C", "C", "C", "C", "C", "Si", "Si", "Si", "Si", "Si", "C", "C", "C", "C", "C", "Si", "Si", "Si", "Si", "Si", "C", "C", "C", "C", "C", "Si", "Si", "Si", "Si", "Si", "Au", "Au", "Sb", "Sb", "Sb", "Sb", "Au", "Au", "Sb", "Sb", "Sb", "Sb", "Au", "Au", "Sb", "Sb", "Sb", "Sb", "Au", "Au", "Sb", "Sb", "Sb", "Sb", "Au", "Au"], "cartesian_positions_angstrom": [[-4.259, 6.218, -17.03], [-0.546, 6.111, -16.938], [-1.368, 3.402, -14.647], [-4.896, 2.914, -14.494], [-4.639, 6.016, -14.363], [-1.415, 6.232, -14.309], [-3.085, 3.087, -12.563], [-3.071, 6.171, -12.54], [0.237, 6.169, -12.516], [2.717, 6.133, -12.509], [0.056, 3.1, -12.46], [-3.073, 4.622, -11.46], [-3.062, 1.568, -11.44], [-0.028, 1.535, -11.442], [-3.109, 7.687, -11.426], [0.016, 4.63, -11.404], [-1.544, 7.708, -10.378], [-4.624, 4.605, -10.368], [-1.539, 4.628, -10.354], [-1.548, 1.568, -10.328], [1.539, 4.604, -10.311], [-1.542, 6.169, -9.269], [-4.621, 3.079, -9.267], [-4.624, 6.137, -9.249], [1.538, 6.166, -9.249], [-1.54, 3.098, -9.244], [-3.078, 6.156, -8.172], [-0.005, 6.163, -8.171], [-6.157, 3.083, -8.169], [-3.084, 3.085, -8.169], [-0.002, 3.078, -8.161], [-3.08, 7.698, -7.08], [-3.083, 1.544, -7.078], [-0.0, 4.622, -7.076], [-3.08, 4.621, -7.075], [-0.002, 1.54, -7.072], [1.539, 4.621, -5.991], [-1.541, 7.698, -5.99], [-1.542, 1.54, -5.989], [-1.54, 4.618, -5.989], [-4.618, 4.621, -5.988], [-4.618, 3.08, -4.897], [1.539, 3.082, -4.897], [1.539, 6.158, -4.897], [-1.54, 3.079, -4.897], [-1.54, 6.158, -4.898], [0.0, 6.157, -3.81], [-3.079, 3.079, -3.81], [-3.079, 6.157, -3.81], [0.0, 0.0, -3.81], [0.0, 3.079, -3.81], [-3.079, 1.539, -2.721], [-3.079, 4.618, -2.721], [-3.079, 7.696, -2.721], [0.0, 1.539, -2.721], [0.0, 4.618, -2.721], [1.539, 4.618, -1.633], [-1.539, 1.539, -1.633], [-1.539, 4.618, -1.633], [-1.539, 7.696, -1.633], [-4.618, 4.618, -1.633], [1.539, 6.157, -0.544], [-1.539, 3.079, -0.544], [-1.539, 6.157, -0.544], [-4.618, 3.079, -0.544], [1.539, 3.079, -0.544], [-3.079, 6.157, 0.544], [0.0, 0.0, 0.544], [0.0, 3.079, 0.544], [0.0, 6.157, 0.544], [-3.079, 3.079, 0.544], [-3.079, 7.696, 1.633], [0.0, 1.539, 1.633], [0.0, 4.618, 1.633], [-3.079, 1.539, 1.633], [-3.079, 4.618, 1.633], [-1.539, 4.618, 2.721], [-1.539, 7.696, 2.721], [-4.618, 4.618, 2.721], [1.539, 4.618, 2.721], [-1.539, 1.539, 2.721], [-1.539, 6.157, 3.81], [-4.618, 3.079, 3.81], [1.539, 3.079, 3.81], [1.539, 6.157, 3.81], [-1.539, 3.079, 3.81], [-0.0, 3.077, 4.898], [0.001, 6.155, 4.898], [-3.079, 3.077, 4.897], [-3.078, 6.156, 4.897], [-0.001, -0.001, 4.897], [-3.08, 7.695, 5.984], [-3.078, 4.616, 5.982], [-3.077, 1.536, 5.984], [0.001, 1.539, 5.985], [-0.002, 4.615, 5.986], [-1.54, 7.693, 7.068], [-4.615, 4.617, 7.072], [-1.538, 1.54, 7.073], [1.538, 4.613, 7.073], [-1.543, 4.613, 7.073], [1.54, 6.154, 8.153], [-4.598, 3.075, 8.151], [-1.56, 6.153, 8.153], [1.533, 3.074, 8.167], [-1.534, 3.077, 8.168], [-6.136, 3.074, 9.221], [-0.02, 6.154, 9.219], [-3.064, 3.072, 9.26], [-3.097, 6.153, 9.261], [-0.0, 3.076, 9.27], [-3.079, 7.7, 10.322], [-0.002, 7.684, 10.322], [-0.007, 4.632, 10.326], [0.006, 1.519, 10.324], [-3.083, 4.608, 10.365], [-1.54, 7.674, 11.381], [1.536, 4.943, 11.396], [-1.536, 1.214, 11.394], [-1.526, 4.664, 11.426], [-4.639, 4.575, 11.433], [-1.373, 6.21, 13.258], [-4.864, 2.996, 13.235], [-1.436, 2.912, 13.388], [1.484, 3.254, 13.391], [-0.302, 6.169, 15.701], [-5.666, 2.95, 15.788], [-3.026, 2.637, 16.644], [1.581, 4.215, 16.591], [-0.316, 2.246, 17.213], [-2.6, 5.363, 17.209], [-4.371, 2.314, 19.162], [1.031, 5.457, 19.128], [-0.1, 1.217, 19.897], [-1.678, 5.778, 19.928], [-2.111, 3.064, 20.686], [-4.36, 6.29, 20.665], [-5.889, 3.171, 22.46], [-0.574, 6.15, 22.496], [-3.202, 2.699, 23.267], [1.44, 4.298, 23.255], [-0.476, 2.358, 23.97], [-2.821, 5.406, 24.038], [-4.119, 2.264, 25.98], [1.235, 5.297, 25.982], [0.104, 1.12, 26.488], [-1.476, 5.708, 26.56]]}}], "notes_on_the_results": {"notes": ["at electron barriers under 0.02 eV the Fermi level is inside r²SCAN's own conduction band, whose electrons may hold the barrier up", "the search could add or remove atoms at the chemical potentials given, as if from a reservoir, and the interface energy includes what that gained; had the two crystals been their only source, with pure elements left over, the same cells would give 1.67 J/m², or less if those elements reacted in turn"]}, "run_times": ["structure search with the learned potential PET-MAD (147 atoms): 597 s on 16 vCPUs (AMD EPYC).", "r²SCAN relaxation in our DFT code (147 atoms): 112 s on 16 vCPUs (Intel Xeon).", "r²SCAN single point in our DFT code (147 atoms): 524 s on 16 vCPUs (Intel Xeon)."]}